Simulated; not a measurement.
{"formula": "YB2", "space_group": "P6/mmm", "property": "lattice thermal conductivity", "of": {"temperature_K": 300}, "method": {"name": "the phonons' Boltzmann equation with three-phonon, four-phonon and isotope scattering but none by electrons, and wave-like tunnelling between branches, on forces from r²SCAN", "program": "The DFT code, phono3py 4.13 and FourPhonon 1.3, with our own scripts for the force constants", "known_error": "In our test on six metals, against the lattice's part in published calculations that have the electrons' scattering, three came within 15% and three were about 2 to 4 times too high, and four carbides and nitrides that we checked for their high values were 4 to 9 times too high."}, "notes": ["The conductivity is a mean over directions, for the perfect lattice as it is at 0 K, whether or not that survives to this temperature.", "The force constants were fitted to the forces in 78 randomly displaced supercells, without the long-range forces of Born charges, which need a gap.", "In r²SCAN the crystal has no gap, or one of under 0.1 eV. Heat that electrons carry, which is most of a good metal's, is left out, and so is their scattering of phonons. In our test, InAs, InSb and black phosphorus, whose calculated gaps are under 0.1 eV, came within 13% of their measured conductivities. Cu, TiC and θ-TaN came within 15% of the lattice's part in published calculations that have that scattering, but W was 4 times as high. Al was about 2 to 3.5 times as high as published even without it.", "The strongest bonds set the cubic forces' share, which says little of a loosely held atom.", "The carriers' medians are weighted by the heat that each mode carries, and that of the free path needn't be the product of the other two. These medians follow whichever modes still carry the heat, so more scattering can raise them.", "Branches are counted from the lowest at each wavevector.", "The phonons' mesh has 6,137 wavevectors, and a listed mode's share of the heat is that of all its equivalent wavevectors together. The modes nearest Γ also stand for the longer waves that the mesh misses, so their shares, and those of the lowest frequencies, depend on the mesh.", "The grains' walls are taken to scatter every phonon.", "The heat capacity and the diffusivity too are the vibrations' alone.", "The supercells' electrons are smeared by 0.2 eV, which weakens any anomaly that comes from the Fermi surface.", "Wavevectors q are in the reciprocal axes of the conventional cell."], "caution": "Some of these results are doubtful; see the notes after them.", "values": {"conductivity_W_per_m_K": 49, "conductivity_by_axis_W_per_m_K": {"a": 40, "b": 40, "c": 66}, "isotopically_pure_conductivity_W_per_m_K": 52, "conductivity_in_100_nm_grains_W_per_m_K": 21, "lattice_thermal_diffusivity_mm2_per_s": 20, "isochoric_heat_capacity_MJ_per_m3_K": 2.47, "heat_carriers": {"median_free_path_nm": 150, "median_speed_km_per_s": 4.3, "median_lifetime_ps": 33, "percent_of_heat_capacity_that_carries_half_the_heat": 1.8}, "frequency_below_which_heat_is_carried_cm-1": {"50%": 135, "90%": 209}, "percent_of_heat_by_frequency_cm-1": {"0 to 50": 5, "50 to 100": 24, "100 to 150": 29, "150 to 200": 28, "200 to 250": 6, "250 to 300": 0, "300 to 350": 0, "350 to 400": 1, "400 to 450": 3, "over 450": 3}, "percent_of_heat_by_branch": {"1": 24, "2": 24, "3": 45, "4": 2, "5": 3, "6": 2, "7 to 9": 1}, "modes_that_carry_the_most_heat": [{"branch": 3, "at": "q = (1/19, 0, 2/17)", "equivalent_wavevectors": 12, "frequency_cm-1": 98, "speed_km_per_s": 7.5, "lifetime_ps": 81, "percent_of_heat": 2.9}, {"branch": 3, "at": "q = (1/19, 0, 3/17)", "equivalent_wavevectors": 12, "frequency_cm-1": 128, "speed_km_per_s": 6.5, "lifetime_ps": 100, "percent_of_heat": 2.3}, {"branch": 3, "at": "q = (1/19, 0, 4/17)", "equivalent_wavevectors": 12, "frequency_cm-1": 156, "speed_km_per_s": 5.4, "lifetime_ps": 120, "percent_of_heat": 2.2}, {"branch": 3, "at": "q = (0, 0, 1/17)", "equivalent_wavevectors": 2, "frequency_cm-1": 42, "speed_km_per_s": 8.2, "lifetime_ps": 260, "percent_of_heat": 2.1}, {"branch": 3, "at": "q = (1/19, 0, 1/17)", "equivalent_wavevectors": 12, "frequency_cm-1": 68, "speed_km_per_s": 8.2, "lifetime_ps": 40, "percent_of_heat": 2.1}, {"branch": 3, "at": "q = (1/19, 0, 0)", "equivalent_wavevectors": 6, "frequency_cm-1": 52, "speed_km_per_s": 8.2, "lifetime_ps": 56, "percent_of_heat": 1.6}, {"branch": 3, "at": "q = (0, 0, 3/17)", "equivalent_wavevectors": 2, "frequency_cm-1": 119, "speed_km_per_s": 6.8, "lifetime_ps": 340, "percent_of_heat": 1.4}, {"branch": 3, "at": "q = (1/19, 1/19, 1/17)", "equivalent_wavevectors": 12, "frequency_cm-1": 97, "speed_km_per_s": 7.5, "lifetime_ps": 40, "percent_of_heat": 1.3}], "heat_capacity_weighted_anharmonic_linewidth_percent_of_frequency": 0.69, "cubic_forces_at_classical_thermal_displacements_percent_of_harmonic": 13, "four_phonon_percent_of_heat_carrying_phonons_scattering": 6, "tunnelling_percent_of_conductivity": 0}, "structure": {"cell": {"a": 3.299, "c": 3.866}, "sites": [["Y", "1a", 0, 0, 0], ["B", "2d", "1/3", "2/3", 0.5]], "relaxed_in": "r²SCAN", "starting_structure": "a measured one from the Crystallography Open Database"}, "ground_state": {"method": "r²SCAN", "program": "dft", "energy_above_hull_meV_per_atom": 0, "magnetic_order": "none"}, "notes_on_the_results": {"notes": ["Its phonons live so long that scattering by electrons, which is left out, may well dominate. So the conductivity may be several times too high, and fall too fast with temperature.", "The conductivity would be 8% higher without four-phonon scattering, and 11% lower in the relaxation-time approximation.", "Our own correction for the longest sound waves, which phono3py's mesh samples poorly, gives 5% of the conductivity.", "A separate calculation of its harmonic spectrum, by frozen waves, found no imaginary mode at its own wavevectors."]}, "run_times": {"this_property": ["Drawing of randomly displaced supercells: 1 s on 4 vCPUs (AMD EPYC).", "r²SCAN single point, 78 runs: from 4 s (21 atoms, 80 k-points) to 34 s (30 atoms, 120 k-points) on 16 vCPUs, summing to 13 min.", "r²SCAN single point, 4 runs (18 atoms): from 12 s (75 k-points) to 12 s (72 k-points) on 4 vCPUs (AMD EPYC), summing to 48 s.", "phono3py and FourPhonon, phonon Boltzmann transport with three-phonon scattering and randomly sampled four-phonon processes, after a fit of force constants to given forces (3 atoms, 6,137 three-phonon q-points): 6.6 min on 16 vCPUs (AMD EPYC).", "Together these used 5.3 vCPU-hours."]}}